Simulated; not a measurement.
{"formula": "InN", "space_group": "F-43m", "property": "point defect", "of": {"defect": "N vacancy"}, "method": {"name": "HSE06 supercell at one k-point, with the atoms held where r²SCAN left them after a search in PBEsol, and corrected for its size", "program": "VASP 6.6.1, with our DFT code for the band gap and the permittivities, and pydefect 0.10.1 for the correction", "known_error": "Seven anion vacancies' levels were 0.5 eV from measured ones on average; those tests had no host whose gap r²SCAN closes."}, "notes": ["A shallow level's depth isn't the hybrid's own, since the model takes its mass and permittivity from the study in r²SCAN."], "caution": "Some of these results are doubtful; see the notes after them.", "structure": {"cell": {"a": 4.999}, "sites": [["In", "4a", 0, 0, 0], ["N", "4c", 0.25, 0.25, 0.25]], "relaxed_in": "r²SCAN", "starting_structure": "a calculated one from the Open Quantum Materials Database"}, "values": {"host_band_gap_eV": 0.47, "stable_charges": [1, 0], "transition_levels": [{"charges": "+1/0", "above_valence_band_eV": 0.47, "below_conduction_band_eV": 0.0, "kind": "shallow donor"}]}, "ground_state": {"method": "r²SCAN", "program": "our DFT code", "energy_above_hull_meV_per_atom": 13, "magnetic_order": "none"}, "notes_on_the_results": {"notes": ["Charges from +3 to −1 were calculated, in a supercell of 54 atoms whose images lie 10.6 Å apart. There, at one mean-value k-point, away from Γ, VASP relaxed twelve defect structures with PBEsol, and then, with r²SCAN, the best at each charge that the defect held. A relaxation stops, often at its first step in the second functional, once it is predicted to gain under 4 meV more in the first or 8 meV in the second, and that gain is counted. One that runs out of steps may have up to 50 meV left. The size correction (after Kumagai and Oba) uses a static permittivity of 12.7, from our DFT code's perturbation theory with r²SCAN. That functional gives this crystal next to no gap, so the permittivity is a rough one, from a coarse k-mesh that avoids the points of high symmetry, and with the response to a field in HSE06.", "VASP then ran HSE06 on two of the defect's structures and on the perfect cell, with the atoms held. Those are the states that were stable in r²SCAN or might become so, and the hybrid hasn't tested any other charge. The valence-band top is the perfect cell's highest level, moved by r²SCAN's step from its k-point to the true top, and the gap of 0.5 eV is HSE06's by our DFT code.", "As the Fermi level rises through the gap, the defect's charge goes from +1 to 0. (+1/0) is shallow: no deeper state of its electron was found, and a hydrogen-like model with a calculated band mass of 0.065 free-electron masses binds it by under 0.01 eV. No negative state was found to be stable in the gap.", "Counting from the valence-band top, the study from r²SCAN's energies, in the same gap, has (+1/0) shallow, under 0.01 eV from the conduction-band bottom by a hydrogen-like model.", "At a charge of +1, its 4 nearest In (at first 2.16 Å away) move by under 0.05 Å on average.", "With so narrow a gap in r²SCAN the bands are far from parabolic, so the band mass is rough, and so is a shallow level's depth.", "In r²SCAN the crystal's bands meet or nearly do, so its step to the valence-band top is rough.", "The remaining notes are on the crystal's structure and ground state.", "The crystal lies 13 meV per atom above another structure of this formula, a measured one (COD 1010169) in space group P6_3mc.", "The ground state's bands, in r²SCAN, touch or overlap only slightly, and that functional can close a real gap."]}, "run_times": {"this_property": ["Our DFT code, r²SCAN single point, 2 runs (2 atoms): 3 s (7×7×7 k-mesh) and 6 s (19×19×19 k-mesh) on 4 vCPUs (AMD EPYC).", "Our DFT code, HSE06 single point (2 atoms, 8×8×8 k-mesh): 4 s on 16 vCPUs (AMD EPYC).", "Our DFT code, HSE06 single point with band energies (2 atoms, 8×8×8 k-mesh, bands at 2 k-points): 9 s on 16 vCPUs (AMD EPYC).", "Our DFT code, r²SCAN single point with band energies (2 atoms, 8×8×8 k-mesh, bands at 4 k-points): 4 s on 4 vCPUs (AMD EPYC).", "Our DFT code, r²SCAN DFPT permittivity and Born charges with their ground state, stopped by an error (2 atoms, 6×6×6 k-mesh): 2 s on 16 vCPUs (AMD EPYC).", "Our DFT code, HSE06 DFPT permittivity and Born charges with their ground state (2 atoms, 6×6×6 k-mesh): 2.7 min on 16 vCPUs (Intel Xeon).", "Our DFT code, r²SCAN DFPT Γ-point phonons with their ground state (2 atoms, 6×6×6 k-mesh): 13 s on 4 vCPUs (AMD EPYC).", "pydefect, finite-size charge corrections, 14 runs: 2 to 3 s each on 4 vCPUs, summing to 31 s.", "Its runs, timed or not, include those on the perfect crystal, and the semilocal search for the defect's structures."]}}